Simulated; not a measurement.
{"formula": "Sr3Mg7Ag2", "space_group": "R-3m", "property": "relaxed structure and formation energy", "method": {"name": "r²SCAN", "program": "dft", "known_error": "On alloys and other crystals with few anions or none in our tests, it missed measured formation enthalpies by 0.05 eV per atom and volumes by 1.5% on average. Its competing phases and elements may have used any of our builds. Put on one zero, their energies agreed within 0.13 meV per atom in nine of ten, but about one magnetic run in fifty ended in another state."}, "notes": ["A learned potential took the relaxation's first steps, and DFT finished it. No distortion of lower symmetry was looked for, except any that an order of spins or orbitals brings, so the crystal may be unstable against one.", "The hull is built from a list of measured and predicted phases of these elements, in the same method. Most of those were relaxed by a learned potential and then loosely by DFT, which in a few left the potential's cell as it was.", "In our tests the cohesive energies of 22 transition metals missed by 0.4 eV per atom on average, and a compound carries its elements' errors in proportion.", "The states at the Fermi level are averaged over about 0.1 eV.", "A label such as Sr1 counts that element's sites, in the structure's order.", "The formation energy is relative to fcc Sr (ferromagnetic in r²SCAN, unlike the real metal; the moments lower that metal by about 8 meV per Sr atom), hcp Mg and fcc Ag.", "Our list of phases has no other structure of this formula, so none was compared."], "structure": {"cell": {"a": 6.304, "c": 29.152}, "sites": [["Sr", "3a", 0, 0, 0], ["Sr", "6c", 0, 0, 0.1445], ["Mg", "3b", 0, 0, 0.5], ["Mg", "18h", 0.1667, 0.8333, 0.2581], ["Ag", "6c", 0, 0, 0.3333]], "relaxed_in": "r²SCAN", "before_relaxation": {"source": "a calculated one from the Alexandria database", "space_group": "R-3m", "cell": {"a": 6.301, "c": 29.323}, "sites": [["Sr", "3a", 0, 0, 0], ["Sr", "6c", 0, 0, 0.144], ["Mg", "3b", 0, 0, 0.5], ["Mg", "18h", 0.1659, 0.8341, 0.2571], ["Ag", "6c", 0, 0, 0.3337]]}}, "values": {"formation_energy_eV_per_atom": -0.139, "energy_above_hull_meV_per_atom": 28, "cohesive_energy_eV_per_atom": 2.06, "band_gap_eV": 0.0, "states_at_fermi_level_per_eV_per_atom": 0.65, "unenhanced_sommerfeld_coefficient_mJ_per_K2_per_mol_of_atoms": 1.53, "density_g_per_cm3": 3.22, "volume_Å3_per_atom": 27.87, "magnetic_order": "none", "dimensions_of_bonding": 3, "is_polar": false, "nearest_neighbours_Å": {"Mg–Ag": 2.85, "Mg–Mg": 3.15, "Sr–Ag": 3.64, "Sr–Mg": 3.7}, "neighbours": {"Sr1": "6 Ag at 3.64 Å, 12 Mg at 3.84 Å and 2 Sr at 4.21 Å", "Sr2": "12 Mg (3 at 3.70, 6 at 3.74 and 3 at 3.78 Å) and 4 Sr (3 at 3.86 and 1 at 4.21 Å)", "Mg1": "6 Mg at 3.23 Å and 6 Sr at 3.70 Å [icosahedron]", "Mg2": "2 Ag at 2.85 Å (79° apart), 5 Mg (4 at 3.15 and 1 at 3.23 Å) and 5 Sr (2 at 3.74, 1 at 3.78 and 2 at 3.84 Å)", "Ag": "6 Mg at 2.85 Å, 3 Sr at 3.64 Å and 3 Ag at 3.64 Å"}, "lowest_mixture_of_other_formulas": [{"formula": "SrMg2", "space_group": "P6_3/mmc", "share_of_atoms": 0.375, "formation_energy_eV_per_atom": -0.111, "structure_is_from": "the Materials Project"}, {"formula": "SrMg2Ag", "space_group": "Cmcm", "share_of_atoms": 0.333, "formation_energy_eV_per_atom": -0.201, "structure_is_from": "OQMD"}, {"formula": "SrMg4Ag2", "space_group": "P4_2/mnm", "share_of_atoms": 0.292, "formation_energy_eV_per_atom": -0.2, "structure_is_from": "Alexandria"}], "energy_above_that_mixture_meV_per_atom": 28}, "notes_on_the_results": {"notes": ["The relaxed crystal is itself among the listed phases, one from Alexandria.", "No lower state came from starting with parallel or opposed spins."]}, "run_times": {"relaxation_and_ground_state": ["The learned potential PET-MAD, first guess at the structure, which DFT may not use (12 atoms): 11 s on 4 vCPUs (AMD EPYC).", "r²SCAN single point, 8 runs (12 atoms): from 9 s (128 k-points, light settings) to 22 s (108 k-points, spin-polarised, light settings) on 4 vCPUs (AMD EPYC), summing to 2.2 min.", "r²SCAN single point, 3 runs (24 atoms, 64 k-points, spin-polarised, light settings): 13 to 26 s each on 16 vCPUs (AMD EPYC), summing to 53 s.", "r²SCAN relaxation, 2 runs (12 atoms, 5 steps): 11 s (108 k-points) and 14 s (256 k-points) on 16 vCPUs (AMD EPYC).", "r²SCAN single point with band energies (12 atoms, 196 k-points, bands at 88 k-points): 11 s on 16 vCPUs (AMD EPYC).", "Together these used 33 vCPU-minutes."]}}